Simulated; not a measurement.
{"formula": "FeSO4·2H2O", "space_group": "Pccn", "property": "electric field gradients and quadrupole couplings", "method": {"name": "r²SCAN+U (U = 2.5 eV on Fe)", "program": "dft", "known_error": "In our tests on 74 crystals, none a known magnet or with a U, 83 quadrupole couplings lay typically 10% from the measured ones, but small ones can be far off, and in four salts with nearly degenerate d orbitals Fe's Mössbauer splittings were mostly 1.6 to 3 times too large."}, "notes": ["The gradients are for atoms at rest. Vzz is the tensor's principal value of largest size. A coupling is the size of eQVzz/h, for the isotope's tabulated quadrupole moment Q (Stone, IAEA, INDC(NDS)-0833, 2021). A site's number counts its element's sites in the structure's order.", "The gradients are those of the magnetic state, whose order, uneven filling of the orbitals or slight distortion can give a site a gradient or an asymmetry that the structure's symmetry forbids. Where it makes a site's atoms differ, the largest is given. An NQR line leaves out the hyperfine field of that order, which would split it.", "Our tests had no ²H. Where water or a CH₃, NH₃ or NH₄ group turns, a measured coupling is an average, and can be far smaller.", "The remaining notes are on the crystal's structure and ground state.", "In our tests on oxides, the gap in r²SCAN with a U missed measured ones by 0.5 eV on average, and was about as often too wide as too narrow.", "r²SCAN+U can choose the wrong magnetic order, or give one to a crystal that really has none."], "caution": "The crystal's structure or ground state is in some doubt; see the notes after the results.", "structure": {"cell": {"a": 5.879, "b": 8.548, "c": 8.866}, "sites": [["Fe", "4a", 0, 0, 0], ["H", "8e", 0.0865, 0.6467, 0.0028], ["H", "8e", 0.1358, 0.5937, 0.1699], ["S", "4c", 0.25, 0.25, 0.2318], ["O", "8e", 0.0508, 0.2071, 0.1359], ["O", "8e", 0.1896, 0.1137, 0.8251], ["O", "8e", 0.1894, 0.5879, 0.0671]], "relaxed_in": "r²SCAN+U (U = 2.5 eV on Fe)", "starting_structure": "a calculated one from the Materials Cloud three-dimensional crystals database, as copied in the data set Massive Atomic Diversity"}, "values": {"sites": {"Fe": {"Vzz_1e21_V_per_m2": 21.8, "asymmetry": 0.33}, "H1": {"Vzz_1e21_V_per_m2": 3.75, "asymmetry": 0.14, "isotope": "2H", "quadrupole_coupling_size_MHz": 0.259, "highest_NQR_line_MHz": 0.204}, "H2": {"Vzz_1e21_V_per_m2": 4.13, "asymmetry": 0.13, "isotope": "2H", "quadrupole_coupling_size_MHz": 0.286, "highest_NQR_line_MHz": 0.224}, "S": {"Vzz_1e21_V_per_m2": 0.34, "asymmetry": 0.29, "isotope": "33S", "quadrupole_coupling_size_MHz": 0.564, "highest_NQR_line_MHz": 0.286}, "O1": {"Vzz_1e21_V_per_m2": 13.9, "asymmetry": 0.07, "Vzz_axis": "towards a neighbouring S", "isotope": "17O", "quadrupole_coupling_size_MHz": 8.63, "highest_NQR_line_MHz": 2.59}, "O2": {"Vzz_1e21_V_per_m2": 14.4, "asymmetry": 0.05, "Vzz_axis": "towards a neighbouring S", "isotope": "17O", "quadrupole_coupling_size_MHz": 8.92, "highest_NQR_line_MHz": 2.68}, "O3": {"Vzz_1e21_V_per_m2": -16.4, "asymmetry": 0.62, "Vzz_axis": "at 89° to the line to its nearest atom, an H", "isotope": "17O", "quadrupole_coupling_size_MHz": 10.1, "highest_NQR_line_MHz": 2.85}}}, "ground_state": {"method": "r²SCAN+U", "program": "dft", "energy_above_hull_meV_per_atom": 21, "magnetic_order": "antiferromagnetic"}, "notes_on_the_results": {"notes": ["By Löwdin's projections, O1's p orbital along the axis of Vzz holds 1.46 electrons, and the two across it 1.80 each on average; O2's p orbital along the axis of Vzz holds 1.47 electrons, and the two across it 1.81 each on average; O3's p orbital along the axis of Vzz holds 1.96 electrons, and the two across it 1.57 each on average. These counts move charge from anions to cations, so they compare only between sites with like neighbours, and to about 0.03 electron. In our tests such counts followed large changes of a gradient, but not always those of about 10%.", "The remaining notes are on the crystal's structure and ground state.", "The electrons with a U may settle in several states, and this is the lowest that a search found in this cell."]}, "run_times": {"this_property": ["r²SCAN+U single point with electric field gradients (48 atoms, 90 k-points, spin-polarised): 42 s on 16 vCPUs (AMD EPYC).", "r²SCAN+U single point (48 atoms, 90 k-points, spin-polarised): 63 s on 16 vCPUs (AMD EPYC).", "Together these used 28 vCPU-minutes."]}}